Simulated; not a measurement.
{"formula": "SrLaMnTiO6", "space_group": "P1", "property": "Bader charges", "method": {"name": "r²SCAN+U (U = 1.7 eV on Mn and 1.4 eV on Ti), with Bader's analysis of the density", "program": "our DFT code", "known_error": "In our tests on over 100 crystals, our DFT code's and VASP's mean charges of an element differed by 0.01 e in the median, and by about 0.3 e at most, in perchlorates, where our DFT code's match a calculation with all the electrons."}, "notes": ["A Bader charge is not an oxidation state: in a salt it's usually smaller, and in an alloy it also counts how the atoms share the space.", "Our own script averages the atoms' charges, and gives any maximum of the density on a bond between two like atoms of a non-metal or metalloid to those atoms.", "The remaining notes are on the crystal's structure and ground state.", "In our tests on oxides, the gap in r²SCAN with a U missed measured ones by 0.5 eV on average, and was about as often too wide as too narrow.", "r²SCAN+U can choose the wrong magnetic order, or give one to a crystal that really has none."], "caution": "The crystal's structure or ground state is in some doubt; see the notes after the results.", "structure": {"cell": {"a": 5.51, "b": 5.565, "c": 9.524, "alpha": 74.13, "beta": 74.12, "gamma": 60.84}, "sites": [["Sr", "1a", 0, 0, 0], ["Sr", "1a", 0.48, 0.5223, 0.5074], ["La", "1a", 0.2245, 0.2864, 0.2574], ["La", "1a", 0.7437, 0.7652, 0.7489], ["Mn", "1a", 0.1121, 0.1421, 0.6286], ["Mn", "1a", 0.6139, 0.6399, 0.1277], ["Ti", "1a", 0.3683, 0.3757, 0.8817], ["Ti", "1a", 0.8541, 0.9074, 0.3762], ["O", "1a", 0.0079, 0.5422, 0.4854], ["O", "1a", 0.0327, 0.4214, 0.0088], ["O", "1a", 0.2063, 0.7344, 0.7673], ["O", "1a", 0.1993, 0.8706, 0.2539], ["O", "1a", 0.3062, 0.2161, 0.7406], ["O", "1a", 0.4576, 0.5111, 0.0215], ["O", "1a", 0.4634, 0.987, 0.4959], ["O", "1a", 0.5641, 0.9666, 0.9779], ["O", "1a", 0.6622, 0.3074, 0.2726], ["O", "1a", 0.7587, 0.3141, 0.7579], ["O", "1a", 0.7765, 0.7592, 0.2369], ["O", "1a", 0.923, 0.0478, 0.5225]], "relaxed_in": "r²SCAN+U (U = 1.7 eV on Mn and 1.4 eV on Ti)", "starting_structure": "a calculated one from the Alexandria database"}, "values": {"mean_charges_e": {"Sr": 1.62, "La": 2.16, "Mn": 1.84, "Ti": 2.34, "O": -1.33}, "mean_basin_volumes_Å3": {"Sr": 15.3, "La": 17.7, "Mn": 7.5, "Ti": 6.7, "O": 12.3}}, "ground_state": {"method": "r²SCAN+U", "program": "our DFT code", "energy_above_hull_meV_per_atom": 22, "magnetic_order": "antiferromagnetic"}, "notes_on_the_results": {"notes": ["The remaining notes are on the crystal's structure and ground state.", "Another structure of this formula, one from the Materials Project in space group P2/c, lies 12 meV per atom below the crystal."]}, "run_times": {"this_property": ["Our DFT code, r²SCAN+U single point with Bader charges (40 atoms, 84 k-points, spin-polarised): 3.2 min on 16 vCPUs (AMD EPYC)."]}}